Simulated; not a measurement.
{"formula": "RbSr(BH4)3", "space_group": "Pna2_1", "property": "Bader charges", "method": {"name": "r²SCAN, with Bader's analysis of the density", "program": "our DFT code", "known_error": "In our tests on over 100 crystals, our DFT code's and VASP's mean charges of an element differed by 0.01 e in the median, and by about 0.3 e at most, in perchlorates, where our DFT code's match a calculation with all the electrons."}, "notes": ["A Bader charge is not an oxidation state: in a salt it's usually smaller, and in an alloy it also counts how the atoms share the space.", "Our own script averages the atoms' charges, and gives any maximum of the density on a bond between two like atoms of a non-metal or metalloid to those atoms.", "The remaining notes are on the crystal's structure and ground state.", "The gap in r²SCAN is typically 20 to 30% too narrow, by our tests."], "caution": "The crystal's structure or ground state is in some doubt; see the notes after the results.", "values": {"mean_charges_e": {"Rb": 0.89, "Sr": 1.63, "B": 1.78, "H": -0.66}, "mean_basin_volumes_Å3": {"Rb": 30.1, "Sr": 18.1, "B": 3.8, "H": 10.9}}, "structure": {"cell": {"a": 8.123, "b": 8.008, "c": 11.738}, "sites": [["Rb", "4a", 0.027, -0.0032, -0.052], ["Sr", "4a", 0.022, 0.4949, 0.2047], ["B", "4a", 0.0325, 0.5661, 0.4587], ["B", "4a", 0.1644, 0.1765, 0.6714], ["B", "4a", 0.3083, 0.6892, 0.7482], ["H", "4a", 0.062, 0.3468, 1.0139], ["H", "4a", 0.0211, 0.1989, 0.6452], ["H", "4a", 0.1359, 0.5023, 0.5204], ["H", "4a", 0.1035, 0.654, 0.3892], ["H", "4a", -0.0467, 0.4549, 0.4141], ["H", "4a", 0.0478, 0.1782, 0.2191], ["H", "4a", 0.2949, 0.791, 0.8256], ["H", "4a", 0.226, 0.7346, 0.6668], ["H", "4a", 0.2193, 0.2935, 0.726], ["H", "4a", 0.2524, 0.6582, 0.0852], ["H", "4a", 0.1702, 0.0503, 0.7293], ["H", "4a", 0.2336, 0.053, 0.2827]], "relaxed_in": "r²SCAN", "starting_structure": "a calculated one from the Materials Project"}, "ground_state": {"method": "r²SCAN", "program": "our DFT code", "energy_above_hull_meV_per_atom": 0, "magnetic_order": "none"}, "notes_on_the_results": {"notes": ["The remaining notes are on the crystal's structure and ground state.", "The crystal's relaxation moved far from the starting structure."]}, "run_times": {"this_property": ["Our DFT code, r²SCAN single point with Bader charges (68 atoms, 72 k-points): 30 s on 16 vCPUs (AMD EPYC)."]}}